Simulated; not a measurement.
{"formula": "Na2TaNbSe4", "space_group": "P-6m2", "property": "electric field gradients and quadrupole couplings", "method": {"name": "r²SCAN", "program": "dft", "known_error": "In our tests on 74 crystals, 83 quadrupole couplings of various elements lay typically 10% from the measured ones, and within 25% four times in five, though small ones can be far off."}, "notes": ["The gradients are for atoms at rest. Vzz is the tensor's principal value of largest size. A coupling is the size of eQVzz/h, for the isotope's tabulated quadrupole moment Q (Stone, IAEA, INDC(NDS)-0833, 2021). A site's number counts its element's sites in the structure's order.", "Spin–orbit coupling is left out, which can move the gradients at and beside Ta. In our tests it moved some heavy elements' by next to nothing, and Bi's in Bi₂Se₃ by over half."], "values": {"sites": {"Na": {"Vzz_1e21_V_per_m2": -0.74, "asymmetry": 0.0, "Vzz_axis": "along c", "isotope": "23Na", "quadrupole_coupling_size_MHz": 1.87, "highest_NQR_line_MHz": 0.934}, "Ta": {"Vzz_1e21_V_per_m2": -9.35, "asymmetry": 0.0, "isotope": "181Ta", "quadrupole_coupling_size_MHz": 716, "highest_NQR_line_MHz": 153}, "Nb": {"Vzz_1e21_V_per_m2": -3.9, "asymmetry": 0.0, "isotope": "93Nb", "quadrupole_coupling_size_MHz": 30.2, "highest_NQR_line_MHz": 5.03}, "Se1": {"Vzz_1e21_V_per_m2": -1.75, "asymmetry": 0.0}, "Se2": {"Vzz_1e21_V_per_m2": -2.52, "asymmetry": 0.0}}}, "structure": {"cell": {"a": 3.552, "c": 14.859}, "sites": [["Na", "2g", 0, 0, 0.2499], ["Ta", "1a", 0, 0, 0], ["Nb", "1b", 0, 0, 0.5], ["Se", "2h", "1/3", "2/3", 0.1101], ["Se", "2i", "2/3", "1/3", 0.3894]], "relaxed_in": "r²SCAN", "starting_structure": "a calculated one from the Open Quantum Materials Database"}, "ground_state": {"method": "r²SCAN", "program": "dft", "energy_above_hull_meV_per_atom": 0, "magnetic_order": "none"}, "notes_on_the_results": {"notes": ["The remaining notes are on the crystal's structure and ground state.", "At its size, the gap in r²SCAN is typically 20 to 40% too narrow, by our tests, and can be under half the real one."]}, "run_times": {"this_property": ["r²SCAN single point with electric field gradients (8 atoms, 363 k-points): 22 s on 4 vCPUs (Intel Xeon)."]}}